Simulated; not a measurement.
{"material": "amorphous Zr₅₀Ti₄₂La₈ oxide", "nominal_atomic_percent": {"La": 2.7, "O": 66.22, "Ti": 14.19, "Zr": 16.89}, "how_its_cells_were_made": "The learned potential PET-MAD-S 1.6 cooled 6 melts of about 99 atoms (starting temperature 3400 to 3800 K) at 75 to 240 K/ps, with its pressure corrected to DFT's, to 45% of their starting temperature, and then to 300 K in a few ps. VASP, in r²SCAN+rVV10 without spin, then relaxed each glass's atoms and volume at 0 K. Springs kept the hot anions from pairing. So fast a quench leaves more disorder than a real glass has, and the composition may really crystallise or unmix.", "cell": "Number 3 of 6. One cell's values scatter about the glass's.", "atoms_in_the_cell": {"La": 2, "O": 65, "Ti": 14, "Zr": 17}, "structure": {"method": "A learned potential's quench, last relaxed in r²SCAN+rVV10 by our DFT code.", "cubic_cell_side_angstrom": 10.443, "positions_angstrom": {"La": [[2.32, 5.92, 3.33], [9.54, 7.41, 2.76]], "O": [[2.43, 1.08, 0.96], [9.22, 2.77, 6.33], [5.56, 0.07, 9.26], [2.25, 3.38, 10.23], [1.01, 10.29, 5.87], [8.74, 8.75, 4.59], [10.17, 8.09, 6.95], [9.04, 1.03, 2.42], [3.73, 6.75, 9.46], [0.82, 5.04, 4.88], [4.98, 1.63, 0.93], [7.37, 1.98, 8.06], [1.01, 2.07, 4.69], [8.21, 8.93, 9.52], [1.98, 0.94, 8.25], [7.28, 3.65, 4.25], [1.09, 0.25, 2.95], [5.58, 9.33, 1.43], [8.6, 6.15, 4.65], [8.0, 6.39, 1.05], [9.47, 0.15, 7.78], [6.11, 9.21, 4.1], [4.59, 4.51, 2.71], [1.81, 3.46, 2.53], [2.28, 6.84, 6.51], [7.29, 4.32, 6.8], [8.08, 6.4, 8.08], [1.55, 8.78, 8.47], [1.83, 3.49, 6.96], [1.09, 7.88, 4.38], [6.57, 1.14, 2.99], [3.36, 9.42, 5.81], [2.18, 5.63, 0.74], [10.43, 2.69, 0.95], [8.08, 0.92, 5.02], [1.58, 5.57, 8.71], [0.03, 10.32, 10.42], [5.27, 3.15, 5.54], [7.66, 1.09, 10.38], [3.11, 9.09, 0.09], [7.17, 8.74, 6.83], [10.31, 2.59, 8.62], [5.8, 0.42, 6.59], [4.55, 2.26, 8.27], [4.69, 6.99, 1.37], [8.21, 9.19, 1.99], [6.95, 4.21, 9.35], [4.24, 4.72, 7.86], [3.52, 4.75, 5.27], [7.07, 3.54, 1.47], [1.3, 8.09, 1.6], [6.46, 6.34, 3.06], [3.28, 1.55, 6.09], [9.93, 5.21, 6.95], [4.33, 7.2, 4.23], [10.22, 7.58, 9.89], [4.66, 8.67, 7.9], [4.69, 4.13, 0.12], [0.05, 5.42, 2.11], [9.58, 5.02, 9.9], [9.52, 3.25, 3.33], [3.49, 9.61, 2.92], [6.29, 6.78, 9.75], [5.97, 6.5, 6.12], [3.83, 1.65, 3.25]], "Ti": [[3.14, 4.95, 9.44], [1.45, 8.41, 6.02], [5.37, 7.83, 2.86], [1.35, 5.3, 6.72], [8.77, 0.03, 0.8], [7.79, 2.6, 2.77], [0.48, 2.13, 2.87], [10.26, 9.13, 8.65], [2.14, 9.75, 1.69], [3.7, 3.35, 6.55], [0.5, 4.5, 0.67], [7.87, 10.08, 3.77], [8.49, 6.88, 9.84], [5.03, 0.46, 2.33]], "Zr": [[2.55, 0.48, 4.51], [1.14, 1.65, 9.93], [8.49, 7.35, 6.23], [6.99, 2.24, 6.05], [5.45, 5.0, 4.53], [8.82, 3.92, 8.26], [6.01, 2.36, 9.74], [5.22, 8.48, 5.93], [4.96, 8.43, 10.05], [3.52, 3.01, 1.59], [4.0, 0.33, 7.71], [6.12, 5.42, 1.13], [6.09, 5.6, 8.0], [0.54, 1.62, 6.76], [7.36, 10.31, 8.17], [1.87, 7.44, 10.1], [9.36, 4.36, 5.03]]}}, "density": {"method": "The volume that VASP's r²SCAN+rVV10 gave after the learned potential's quench.", "known_error": "It was 4% from the measured density (root mean square) in 45 oxide glasses and dense films.", "g_per_cm3": 5.16}, "thermal_conductivity": {"method": "Calculated by the harmonic theory of Allen and Feldman, in r²SCAN+rVV10 without spin, by our plane-wave PAW DFT code. That relaxed the cell's atoms again at its volume, to 0.003 eV/Å, and found its force constants by perturbation theory, at 500 eV and Γ. They were interpolated to 4×4×4 wavevectors, with the long-ranged forces of the Born charges. A mode's diffusivity sums its couplings to the others by the heat flux, and we gave that sum's delta function a Gaussian's standard deviation of 1.2 meV, which is four spacings of the lower half of the modes. The modes have Bose–Einstein statistics, and the structure is frozen at every temperature. Anharmonicity, the long free paths of sound waves, any electrons' heat and a film's interfaces are left out.", "known_error": "It usually reads low, and it failed its check on films. For about 55 bulk oxide glasses at room temperature, it gave a median 0.8 of the measured value, and 0.65 to 1.1 for eight in ten. About a quarter of those were measured as diffusivities, which we multiplied by our own heat capacities. For 19 oxide and nitride films the median was 0.8 too, but that range was 0.5 to 1.6, and it predicted the changes between one laboratory's films no better than assuming none. In–Zn and In–Ga–Zn oxides read 0.45 to 0.75, and no oxide of Hf or Zr could be checked. Other temperatures are nearly unchecked, and the cold values can be much lower still, as Si₃N₄'s was at 100 K.", "cautions": ["Some of these results are doubtful; see the notes after them."], "at_300_k_w_per_m_k": 1.09, "along_x_y_and_z_at_300_k_w_per_m_k": [1.03, 1.15, 1.08], "by_temperature_w_per_m_k": {"100 K": 0.489, "150 K": 0.718, "200 K": 0.885, "250 K": 1.0, "300 K": 1.09, "400 K": 1.19, "500 K": 1.25, "600 K": 1.28}, "notes_on_the_results": {"cautions": ["In this cell, some interpolated modes away from Γ are imaginary, and are left out."]}}, "dielectric_response": {"method": "Perturbation theory in r²SCAN+rVV10 by our DFT code, on a shifted 2×2×2 mesh, with the ions' part from the harmonic modes at Γ. One soft mode can dominate that part in a cell.", "known_error": "These weren't themselves checked against measurements. In 356 oxide cells both constants were a median 2% above those of a method in VASP, whose static constant erred by about 25% against measured oxides. That one was 1.6 to 1.8 times too high for five of nine films with much La or Zr, and only 0.4 to 0.6 of the four highest measured constants, those of Nb₂O₅, SrTa₂O₆, LaLuO₃ and a bismuth borate.", "electronic_dielectric_constant": 5.22, "static_dielectric_constant": 29.8, "mean_born_charges_e": {"La": 4.65, "O": -2.62, "Ti": 4.94, "Zr": 5.4}}, "notes_on_the_results": {"remarks": ["1 of the 6 melts showed Bragg peaks at first, and ended amorphous only when cooled again, faster."]}, "run_times": ["r²SCAN+rVV10 relaxation, perturbation theory with a field and Allen–Feldman sums in our DFT code (98 atoms): 481 s on 16 vCPUs (AMD EPYC)."]}